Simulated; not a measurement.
{"case": "Be in place of Ge or Si at the interface of Si₀.₅Ge₀.₅ on Si(110)", "method": "The results below are calculated by density functional theory, and not measured. Each follows the name of its functional. The learned potential PET-MAD relaxed 233 starting structures. From its lowest and displacements of the best, r²SCAN in our DFT code (PAW, 500 eV, Gaussian smearing of 0.1 eV) relaxed 27 to 0.02 eV/Å on a shifted 3×3 k-mesh, and gave the listed sites' values on 7×7. The cell keeps the clean superlattice's size. HSE06, also in our DFT code, ran on the whole cell at r²SCAN's structures. Its value is its difference from r²SCAN on 2×2, added to r²SCAN's. Taking that on 2×2 with another shift instead moves the energies and shifts that are given by up to 0.01 eV. For 4 of HSE06's sites our DFT code warned that a state with a gap or unpaired electrons might lie lower, which wasn't pursued. Band edges are the bulk crystal's in the same functional, placed in the cell by the potential at its atoms. For the lower density, only each region's lowest site, and any undistorted rival of a distorted one, were relaxed again by r²SCAN in a wider cell, with spin where they had it and values on 3×4. The meshes leave a change of under about 0.03 eV between the densities unresolved. A site has spin only where a moment is given. Nothing has spin–orbit coupling.", "check_against_measurements": "Eight partition energies, of B, P and As between Si or Ge and SiGe and of Be and Zn at junctions on GaAs and InP, were compared with values worked out from measured concentrations, after scaling to the measured alloy where that differed. r²SCAN had the preferred side right in all eight and missed them by 0.05 eV (root mean square), and HSE06 by 0.07 eV, against 0.12 eV for guessing no preference. Arsenic was tested only against Ge, and the values on Si are means over two ordered alloys, of which that with 25% Ge gave P no preference. No measurement tested the segregation energies to the interface itself, the shifts, the offsets, any interstitial, any other dopant or host, or any other sort of junction.", "numerical_checks": "In 13 cases at such junctions, r²SCAN single points in VASP came within 0.02 eV of our DFT code's for one segregation energy each and any shift, and a finer k-mesh moved those by up to 0.02 eV. A longer search found no lower site for that energy. In eight more, with Li, Na, Cu, Br, Tl, Pb, Sc and Cd, r²SCAN in VASP came within 0.03 eV.", "limits": "This is one ordered interface at 0 K, with one dopant atom in each cell. It has no steps, dislocations, vacancies, clusters or second phases, which can dominate a real sample, and nothing tests whether so much of the dopant would dissolve.", "interface": "Calculated figures here are r²SCAN's, unless another method is named. The cell is a coherent (110) superlattice of 27 Å of Si and 28 Å of Si₀.₅Ge₀.₅, in the diamond structure, at r²SCAN's lattice constant of Si (a = 5.444 Å). The Si₀.₅Ge₀.₅ is compressed by 1.9% in the plane. The Si₀.₅Ge₀.₅ is an ordered stand-in for the random alloy, in which every atom has two Ge and two Si neighbours. The atoms and the period were relaxed in r²SCAN from the ideal lattice's sites. No intermixed or stepped interface was tried, and there are no dislocations.", "definitions": "The segregation energy is that of the cell with Be on the lowest site found at the interface, less that with it on the lowest found in one side's interior, both in place of Ge or Si. It is negative where the dopant prefers the interface, which reaches from about 5.0 Å under the boundary to 3.9 Å over it. The boundary is the height at which Si, below, meets Si₀.₅Ge₀.₅. The energies in sites count from that lowest site at the interface. Every cell is neutral and has one dopant, so in an interior too the dopants form a sheet. Its carriers can pass to the other side, 1 to 2 nm away, so that reference isn't a bulk crystal's at a set Fermi level. The shift is the rise that the dopant gives to the bands of Si₀.₅Ge₀.₅ against those of Si, from the electrostatic potential at each side's deep atoms, followed along its slope to the boundary. Only one of the cell's two interfaces is doped. An offset is the edge of Si₀.₅Ge₀.₅ less that of Si. Be was also tried as an interstitial, with DFT only where the potential put that near the lowest. Sites that replace different atoms are compared at the chemical potentials that the crystals Si and SiGe set.", "warnings": ["The alloy is one ordered arrangement. In r²SCAN two such alloys on Si departed from a steady trend with Ge by about 0.1 eV in the conduction offset and 0.06 eV in donors' energies, so smaller values needn't have a random alloy's sign."], "dopant_density_in_1e14_per_cm2": 1.19, "segregation_energy_eV": {"from the interior of Si": {"r2SCAN": -0.58, "HSE06": -0.64}, "from the interior of Si₀.₅Ge₀.₅": {"r2SCAN": 0.08, "HSE06": 0.08}}, "band_offset_shift_eV": {"r2SCAN": null, "HSE06": null}, "lowest_site_at_the_interface": {"relaxed_in": "r2SCAN", "place": "the second atomic layer of Si₀.₅Ge₀.₅", "sort": "in place of Si", "height_over_the_boundary_A": 2.9, "neighbours": "2 Si at 2.20 to 2.24 Å and 2 Ge at 2.21 to 2.26 Å", "replaces_atom": 121}, "partition_energy_eV": {"inside Si₀.₅Ge₀.₅ less inside Si": {"r2SCAN": -0.66, "HSE06": -0.72}}, "band_offsets_eV": {"r2SCAN": {"clean": {"valence": 0.4, "conduction": -0.02}}, "HSE06": {"clean": {"valence": 0.43, "conduction": -0.05}}}, "at_a_lower_density_in_r2SCAN": {"dopant_density_in_1e14_per_cm2": 0.6, "segregation_energy_eV": {"from the interior of Si": -0.61, "from the interior of Si₀.₅Ge₀.₅": 0.06}, "band_offset_shift_eV": null, "neighbours_at_the_interface": "2 Si at 2.20 Å and 2 Ge at 2.22 Å"}, "sites": [{"relaxed_in": "r2SCAN", "place": "the interior of Si", "sort": "in place of Si", "height_over_the_boundary_A": -14.4, "neighbours": "4 Si at 2.22 to 2.27 Å", "replaces_atom": 49, "counts_as_the_interface": false, "energy_eV": {"r2SCAN": 0.58, "HSE06": 0.64}}, {"relaxed_in": "r2SCAN", "place": "the fifth atomic layer of Si", "sort": "in place of Si", "height_over_the_boundary_A": -8.7, "neighbours": "4 Si at 2.21 to 2.27 Å", "replaces_atom": 73, "counts_as_the_interface": false, "energy_eV": {"r2SCAN": 0.57}}, {"relaxed_in": "r2SCAN", "place": "the third atomic layer of Si", "sort": "in place of Si", "height_over_the_boundary_A": -4.8, "neighbours": "4 Si at 2.22 to 2.26 Å", "replaces_atom": 93, "counts_as_the_interface": true, "energy_eV": {"r2SCAN": 0.53}, "band_offset_shift_eV": {"r2SCAN": null}}, {"relaxed_in": "r2SCAN", "place": "the first atomic layer of Si", "sort": "in place of Si", "height_over_the_boundary_A": -1.0, "neighbours": "1 Ge at 2.22 Å and 3 Si at 2.22 to 2.25 Å", "replaces_atom": 105, "counts_as_the_interface": true, "energy_eV": {"r2SCAN": 0.29}, "band_offset_shift_eV": {"r2SCAN": null}}, {"relaxed_in": "r2SCAN", "place": "the first atomic layer of Si₀.₅Ge₀.₅", "sort": "in place of Ge", "height_over_the_boundary_A": 1.0, "neighbours": "2 Si at 2.21 to 2.25 Å and 2 Ge at 2.22 to 2.26 Å", "replaces_atom": 117, "counts_as_the_interface": true, "energy_eV": {"r2SCAN": 0.12}, "band_offset_shift_eV": {"r2SCAN": null}}, {"relaxed_in": "r2SCAN", "place": "the first atomic layer of Si₀.₅Ge₀.₅", "sort": "in place of Si", "height_over_the_boundary_A": 1.0, "neighbours": "3 Si at 2.20 to 2.25 Å and 1 Ge at 2.27 Å", "replaces_atom": 113, "counts_as_the_interface": true, "energy_eV": {"r2SCAN": 0.19}, "band_offset_shift_eV": {"r2SCAN": null}}, {"relaxed_in": "r2SCAN", "place": "the second atomic layer of Si₀.₅Ge₀.₅", "sort": "in place of Si", "height_over_the_boundary_A": 2.9, "neighbours": "2 Si at 2.20 to 2.24 Å and 2 Ge at 2.21 to 2.26 Å", "replaces_atom": 121, "counts_as_the_interface": true, "energy_eV": {"r2SCAN": 0.0, "HSE06": 0.0}, "band_offset_shift_eV": {"r2SCAN": null, "HSE06": null}}, {"relaxed_in": "r2SCAN", "place": "the second atomic layer of Si₀.₅Ge₀.₅", "sort": "in place of Ge", "height_over_the_boundary_A": 3.0, "neighbours": "2 Si at 2.20 to 2.25 Å and 2 Ge at 2.22 to 2.25 Å", "replaces_atom": 125, "counts_as_the_interface": true, "energy_eV": {"r2SCAN": 0.04, "HSE06": 0.06}, "band_offset_shift_eV": {"r2SCAN": null, "HSE06": null}}, {"relaxed_in": "r2SCAN", "place": "the interior of Si₀.₅Ge₀.₅", "sort": "in place of Ge", "height_over_the_boundary_A": 12.8, "neighbours": "2 Si at 2.21 to 2.23 Å and 2 Ge at 2.22 to 2.25 Å", "replaces_atom": 163, "counts_as_the_interface": false, "energy_eV": {"r2SCAN": -0.05}}, {"relaxed_in": "r2SCAN", "place": "the interior of Si₀.₅Ge₀.₅", "sort": "in place of Si", "height_over_the_boundary_A": 12.9, "neighbours": "2 Si at 2.20 to 2.24 Å and 2 Ge at 2.22 to 2.25 Å", "replaces_atom": 161, "counts_as_the_interface": false, "energy_eV": {"r2SCAN": -0.08, "HSE06": -0.08}}], "change_in_an_electrons_potential_energy": {"about": "In r²SCAN, with the dopant on that lowest site: the median over the other atoms in slices of 4 Å, against the deep atoms of Si.", "height_over_the_boundary_A": [-25, -21, -17, -13, -10, -6, -2, 2, 6, 10, 14, 18, 22, 26], "eV": [-0.1, -0.07, -0.04, 0.0, 0.04, 0.09, 0.17, 0.2, 0.14, -0.04, -0.12, -0.14, -0.14, -0.13]}, "why_null": ["For r²SCAN's shift, HSE06's shift, the lower density's shift and a shift in sites: the doped cell has a partly filled band or bent bands, so that the shift depends on where it's read."], "structures": {"about": "Cartesian positions in Å, both relaxed in r²SCAN. The doped one has the lowest site at the interface, and began from PET-MAD's relaxed structure. Atoms count from 1.", "cell": [[9.4299, 0.0, 0.0], [3.1433, 8.8906, 0.0], [0.0, 0.0, 54.6687]], "boundary_z": 26.69, "clean": ["Si -0.005 0.027 0.717", "Si 6.281 4.472 0.716", "Si 7.075 6.684 0.699", "Si 0.789 2.239 0.699", "Si 7.074 -0.026 0.715", "Si 3.931 4.419 0.716", "Si 3.139 2.206 0.699", "Si 9.425 6.651 0.699", "Si 3.927 7.781 2.624", "Si 7.071 3.336 2.623", "Si 6.283 7.784 2.625", "Si 9.427 3.339 2.625", "Si 6.286 1.110 2.623", "Si 3.143 5.555 2.623", "Si 3.930 1.107 2.626", "Si 10.217 5.553 2.626", "Si 3.141 2.226 4.546", "Si 9.428 6.671 4.546", "Si 7.071 6.665 4.545", "Si 0.784 2.220 4.545", "Si 7.072 0.003 4.551", "Si 3.928 4.448 4.551", "Si -0.001 -0.003 4.551", "Si 6.285 4.442 4.551", "Si 3.927 1.112 6.471", "Si 10.214 5.557 6.471", "Si 6.286 7.778 6.470", "Si 9.429 3.333 6.471", "Si 3.928 7.778 6.476", "Si 7.072 3.333 6.476", "Si 6.284 1.112 6.475", "Si 3.141 5.557 6.475", "Si -0.002 0.000 8.399", "Si 6.285 4.446 8.399", "Si 7.071 6.668 8.397", "Si 0.784 2.223 8.398", "Si 7.070 -0.001 8.399", "Si 3.927 4.445 8.399", "Si 3.141 2.222 8.397", "Si 9.428 6.667 8.398", "Si 3.927 7.779 10.324", "Si 7.070 3.335 10.324", "Si 6.284 7.779 10.323", "Si 9.428 3.334 10.323", "Si 6.285 1.111 10.324", "Si 3.142 5.556 10.324", "Si 3.927 1.111 10.323", "Si 10.214 5.556 10.323", "Si 3.141 2.222 12.249", "Si 9.427 6.668 12.248", "Si 7.070 6.668 12.249", "Si 0.783 2.223 12.249", "Si 7.070 0.000 12.249", "Si 3.926 4.445 12.250", "Si -0.002 0.000 12.249", "Si 6.284 4.445 12.250", "Si 3.927 1.112 14.175", "Si 10.213 5.557 14.175", "Si 6.284 7.780 14.175", "Si 9.428 3.334 14.175", "Si 3.927 7.779 14.174", "Si 7.070 3.334 14.174", "Si 6.285 1.111 14.174", "Si 3.141 5.557 14.175", "Si -0.002 0.000 16.099", "Si 6.284 4.445 16.099", "Si 7.070 6.668 16.100", "Si 0.784 2.223 16.100", "Si 7.071 0.000 16.099", "Si 3.927 4.446 16.100", "Si 3.141 2.223 16.100", "Si 9.428 6.668 16.100", "Si 3.928 7.780 18.024", "Si 7.071 3.335 18.024", "Si 6.285 7.779 18.025", "Si 9.429 3.334 18.026", "Si 6.284 1.112 18.024", "Si 3.141 5.557 18.025", "Si 3.927 1.112 18.025", "Si 10.214 5.557 18.026", "Si 3.142 2.222 19.952", "Si 9.428 6.667 19.952", "Si 7.070 6.670 19.952", "Si 0.784 2.225 19.953", "Si 7.071 -0.001 19.948", "Si 3.928 4.444 19.948", "Si -0.002 0.002 19.948", "Si 6.285 4.447 19.947", "Si 3.931 1.111 21.878", "Si 10.218 5.557 21.878", "Si 6.282 7.781 21.878", "Si 9.425 3.336 21.878", "Si 3.924 7.781 21.872", "Si 7.068 3.335 21.872", "Si 6.287 1.111 21.872", "Si 3.145 5.556 21.871", "Si -0.001 0.000 23.800", "Si 6.286 4.444 23.800", "Si 7.075 6.664 23.797", "Si 0.789 2.219 23.797", "Si 7.069 0.002 23.800", "Si 3.926 4.448 23.799", "Si 3.139 2.228 23.797", "Si 9.426 6.672 23.798", "Si 3.951 7.768 25.707", "Si 7.095 3.322 25.707", "Si 6.302 7.777 25.722", "Si 9.446 3.332 25.723", "Si 6.261 1.124 25.707", "Si 3.118 5.570 25.707", "Si 3.910 1.114 25.724", "Si 10.197 5.559 25.725", "Si 3.135 2.179 27.680", "Si 9.421 6.624 27.680", "Si 7.078 6.714 27.679", "Si 0.792 2.268 27.680", "Ge 7.046 -0.019 27.652", "Ge 3.903 4.426 27.652", "Ge 0.027 0.020 27.653", "Ge 6.314 4.465 27.653", "Si 3.910 1.106 29.634", "Si 10.197 5.550 29.634", "Si 6.304 7.786 29.634", "Si 9.448 3.340 29.634", "Ge 3.934 7.807 29.676", "Ge 7.077 3.361 29.676", "Ge 6.281 1.085 29.675", "Ge 3.138 5.530 29.675", "Si -0.010 -0.020 31.660", "Si 6.276 4.426 31.659", "Ge 7.048 6.665 31.608", "Ge 0.762 2.220 31.610", "Si 7.082 0.020 31.659", "Si 3.939 4.466 31.659", "Ge 3.168 2.227 31.609", "Ge 9.454 6.671 31.609", "Si 3.911 7.775 33.597", "Si 7.055 3.330 33.596", "Ge 6.280 7.756 33.635", "Ge 9.424 3.311 33.637", "Si 6.305 1.117 33.596", "Si 3.161 5.562 33.596", "Ge 3.936 1.135 33.636", "Ge 10.222 5.581 33.636", "Si 3.133 2.206 35.616", "Si 9.420 6.652 35.617", "Si 7.083 6.686 35.616", "Si 0.796 2.240 35.617", "Ge 7.048 0.000 35.573", "Ge 3.906 4.445 35.572", "Ge 0.024 0.000 35.573", "Ge 6.311 4.446 35.573", "Si 3.911 1.108 37.553", "Si 10.198 5.553 37.553", "Si 6.305 7.785 37.554", "Si 9.449 3.340 37.554", "Ge 3.936 7.802 37.600", "Ge 7.080 3.358 37.599", "Ge 6.280 1.089 37.600", "Ge 3.137 5.533 37.599", "Si -0.010 -0.015 39.578", "Si 6.277 4.431 39.577", "Ge 7.048 6.670 39.532", "Ge 0.762 2.225 39.533", "Si 7.083 0.016 39.578", "Si 3.940 4.462 39.578", "Ge 3.167 2.223 39.532", "Ge 9.453 6.668 39.531", "Si 3.911 7.776 41.514", "Si 7.054 3.331 41.514", "Ge 6.280 7.758 41.561", "Ge 9.423 3.313 41.561", "Si 6.305 1.116 41.515", "Si 3.162 5.562 41.514", "Ge 3.937 1.135 41.560", "Ge 10.223 5.581 41.559", "Si 3.133 2.208 43.538", "Si 9.419 6.652 43.538", "Si 7.083 6.684 43.539", "Si 0.796 2.239 43.538", "Ge 7.048 0.001 43.494", "Ge 3.905 4.447 43.493", "Ge 0.024 0.000 43.492", "Ge 6.310 4.445 43.492", "Si 3.909 1.107 45.475", "Si 10.197 5.552 45.475", "Si 6.306 7.783 45.476", "Si 9.450 3.338 45.477", "Ge 3.938 7.803 45.519", "Ge 7.081 3.358 45.519", "Ge 6.278 1.091 45.519", "Ge 3.135 5.535 45.519", "Si -0.011 -0.015 47.496", "Si 6.276 4.430 47.496", "Ge 7.049 6.669 47.456", "Ge 0.761 2.224 47.457", "Si 7.082 0.015 47.495", "Si 3.939 4.460 47.495", "Ge 3.167 2.221 47.456", "Ge 9.455 6.666 47.455", "Si 3.907 7.776 49.432", "Si 7.051 3.331 49.432", "Ge 6.276 7.758 49.482", "Ge 9.419 3.314 49.483", "Si 6.309 1.114 49.433", "Si 3.166 5.559 49.433", "Ge 3.941 1.134 49.483", "Ge 10.228 5.580 49.483", "Si 3.131 2.207 51.458", "Si 9.417 6.652 51.458", "Si 7.083 6.683 51.457", "Si 0.797 2.238 51.458", "Ge 7.046 0.003 51.416", "Ge 3.902 4.449 51.417", "Ge 0.027 -0.004 51.415", "Ge 6.313 4.441 51.415", "Si 3.885 1.119 53.412", "Si 10.172 5.564 53.412", "Si 6.331 7.771 53.412", "Si 9.474 3.326 53.412", "Ge 3.956 7.799 53.439", "Ge 7.099 3.354 53.439", "Ge 6.260 1.093 53.438", "Ge 3.116 5.539 53.439"], "doped": ["Si -0.016 0.020 0.712", "Si 6.270 4.465 0.712", "Si 7.063 6.678 0.695", "Si 0.777 2.233 0.695", "Si 7.063 -0.033 0.712", "Si 3.920 4.413 0.712", "Si 3.127 2.200 0.695", "Si 9.413 6.645 0.695", "Si 3.915 7.774 2.620", "Si 7.058 3.329 2.620", "Si 6.271 7.777 2.622", "Si 9.414 3.332 2.622", "Si 6.274 1.103 2.620", "Si 3.130 5.548 2.620", "Si 3.918 1.100 2.622", "Si 10.205 5.546 2.622", "Si 3.129 2.219 4.542", "Si 9.416 6.664 4.542", "Si 7.058 6.658 4.542", "Si 0.772 2.213 4.542", "Si 7.058 -0.004 4.548", "Si 3.915 4.441 4.548", "Si -0.015 -0.010 4.548", "Si 6.272 4.436 4.548", "Si 3.914 1.105 6.467", "Si 10.200 5.550 6.468", "Si 6.272 7.772 6.468", "Si 9.416 3.326 6.468", "Si 3.915 7.772 6.472", "Si 7.058 3.326 6.472", "Si 6.271 1.105 6.472", "Si 3.128 5.550 6.472", "Si -0.015 -0.007 8.396", "Si 6.271 4.439 8.396", "Si 7.057 6.661 8.394", "Si 0.771 2.216 8.394", "Si 7.057 -0.008 8.396", "Si 3.914 4.437 8.396", "Si 3.128 2.215 8.394", "Si 9.415 6.660 8.394", "Si 3.913 7.772 10.321", "Si 7.057 3.327 10.321", "Si 6.271 7.772 10.320", "Si 9.414 3.327 10.320", "Si 6.271 1.104 10.321", "Si 3.128 5.549 10.321", "Si 3.913 1.104 10.320", "Si 10.200 5.549 10.320", "Si 3.127 2.215 12.245", "Si 9.414 6.660 12.245", "Si 7.056 6.660 12.245", "Si 0.770 2.215 12.245", "Si 7.056 -0.008 12.246", "Si 3.913 4.438 12.246", "Si -0.016 -0.008 12.246", "Si 6.270 4.438 12.246", "Si 3.912 1.103 14.170", "Si 10.199 5.549 14.171", "Si 6.269 7.771 14.171", "Si 9.413 3.326 14.171", "Si 3.912 7.771 14.171", "Si 7.055 3.326 14.171", "Si 6.269 1.103 14.171", "Si 3.126 5.549 14.170", "Si -0.019 -0.008 16.096", "Si 6.268 4.437 16.096", "Si 7.054 6.659 16.096", "Si 0.767 2.214 16.096", "Si 7.054 -0.009 16.096", "Si 3.910 4.437 16.096", "Si 3.125 2.214 16.094", "Si 9.411 6.659 16.096", "Si 3.910 7.770 18.021", "Si 7.053 3.325 18.021", "Si 6.267 7.770 18.022", "Si 9.410 3.325 18.022", "Si 6.266 1.102 18.020", "Si 3.122 5.548 18.020", "Si 3.909 1.102 18.019", "Si 10.195 5.548 18.023", "Si 3.122 2.212 19.944", "Si 9.408 6.658 19.949", "Si 7.050 6.659 19.949", "Si 0.764 2.214 19.948", "Si 7.052 -0.010 19.945", "Si 3.907 4.435 19.944", "Si -0.022 -0.008 19.945", "Si 6.264 4.437 19.944", "Si 3.909 1.101 21.868", "Si 10.195 5.546 21.875", "Si 6.261 7.771 21.874", "Si 9.404 3.325 21.873", "Si 3.904 7.770 21.870", "Si 7.047 3.324 21.869", "Si 6.266 1.101 21.870", "Si 3.122 5.547 21.869", "Si -0.023 -0.010 23.798", "Si 6.263 4.435 23.796", "Si 7.050 6.655 23.796", "Si 0.768 2.209 23.793", "Si 7.047 -0.008 23.800", "Si 3.904 4.433 23.795", "Si 3.119 2.212 23.788", "Si 9.402 6.664 23.795", "Si 3.928 7.757 25.708", "Si 7.071 3.310 25.704", "Si 6.283 7.773 25.723", "Si 9.421 3.321 25.718", "Si 6.232 1.110 25.711", "Si 3.102 5.555 25.707", "Si 3.876 1.121 25.728", "Si 10.181 5.545 25.718", "Si 3.155 2.088 27.747", "Si 9.401 6.619 27.668", "Si 7.052 6.714 27.690", "Si 0.807 2.262 27.661", "Ge 7.006 -0.007 27.681", "Ge 3.869 4.376 27.645", "Ge 0.006 0.017 27.658", "Ge 6.288 4.446 27.659", "Be 3.860 1.139 29.607", "Si 10.178 5.548 29.623", "Si 6.354 7.881 29.611", "Si 9.449 3.312 29.623", "Ge 3.963 7.805 29.664", "Ge 7.050 3.313 29.671", "Ge 6.114 1.054 29.684", "Ge 3.137 5.504 29.666", "Si -0.010 -0.020 31.638", "Si 6.262 4.417 31.641", "Ge 7.028 6.682 31.564", "Ge 0.803 2.215 31.598", "Si 7.066 0.037 31.625", "Si 3.916 4.430 31.658", "Ge 3.237 2.140 31.482", "Ge 9.443 6.673 31.600", "Si 3.907 7.772 33.580", "Si 7.050 3.324 33.580", "Ge 6.281 7.764 33.610", "Ge 9.423 3.302 33.617", "Si 6.291 1.110 33.580", "Si 3.157 5.557 33.584", "Ge 3.914 1.164 33.600", "Ge 10.217 5.575 33.622", "Si 3.131 2.198 35.606", "Si 9.412 6.649 35.602", "Si 7.075 6.689 35.598", "Si 0.793 2.239 35.603", "Ge 7.043 -0.002 35.560", "Ge 3.900 4.439 35.561", "Ge 0.019 -0.001 35.558", "Ge 6.307 4.447 35.558", "Si 3.904 1.105 37.546", "Si 10.191 5.550 37.541", "Si 6.300 7.782 37.541", "Si 9.443 3.336 37.543", "Ge 3.931 7.800 37.586", "Ge 7.074 3.355 37.586", "Ge 6.273 1.086 37.587", "Ge 3.131 5.532 37.588", "Si -0.016 -0.020 39.567", "Si 6.270 4.425 39.567", "Ge 7.042 6.664 39.521", "Ge 0.756 2.220 39.523", "Si 7.077 0.015 39.567", "Si 3.933 4.459 39.568", "Ge 3.161 2.220 39.525", "Ge 9.448 6.666 39.522", "Si 3.904 7.772 41.506", "Si 7.046 3.326 41.506", "Ge 6.273 7.753 41.550", "Ge 9.415 3.308 41.550", "Si 6.299 1.112 41.507", "Si 3.155 5.558 41.507", "Ge 3.930 1.131 41.552", "Ge 10.217 5.576 41.550", "Si 3.125 2.202 43.531", "Si 9.412 6.647 43.530", "Si 7.075 6.681 43.530", "Si 0.789 2.236 43.530", "Ge 7.041 -0.004 43.485", "Ge 3.897 4.441 43.485", "Ge 0.017 -0.004 43.485", "Ge 6.303 4.442 43.485", "Si 3.901 1.103 45.470", "Si 10.187 5.548 45.469", "Si 6.298 7.778 45.469", "Si 9.441 3.333 45.469", "Ge 3.929 7.797 45.511", "Ge 7.072 3.352 45.511", "Ge 6.269 1.084 45.511", "Ge 3.126 5.530 45.512", "Si -0.020 -0.021 47.489", "Si 6.266 4.424 47.489", "Ge 7.039 6.663 47.450", "Ge 0.752 2.218 47.450", "Si 7.073 0.011 47.489", "Si 3.930 4.456 47.489", "Ge 3.158 2.217 47.451", "Ge 9.445 6.662 47.450", "Si 3.896 7.771 49.427", "Si 7.039 3.326 49.427", "Ge 6.265 7.752 49.477", "Ge 9.408 3.307 49.477", "Si 6.299 1.109 49.427", "Si 3.155 5.554 49.427", "Ge 3.930 1.127 49.477", "Ge 10.217 5.573 49.477", "Si 3.120 2.201 51.453", "Si 9.407 6.646 51.453", "Si 7.073 6.678 51.453", "Si 0.786 2.233 51.453", "Ge 7.034 -0.003 51.412", "Ge 3.891 4.443 51.412", "Ge 0.016 -0.009 51.411", "Ge 6.302 4.436 51.411", "Si 3.873 1.113 53.408", "Si 10.159 5.558 53.408", "Si 6.319 7.765 53.408", "Si 9.462 3.320 53.408", "Ge 3.944 7.792 53.435", "Ge 7.087 3.347 53.435", "Ge 6.248 1.086 53.434", "Ge 3.104 5.532 53.435"]}, "run_times": ["r²SCAN relaxation in our DFT code, 28 runs (224 to 225 atoms): 163 to 879 s each on 16 vCPUs (AMD EPYC, Intel Xeon).", "search of the dopant's sites with the learned potential PET-MAD (224 atoms): 508 s on 16 vCPUs (Intel Xeon).", "r²SCAN single point in our DFT code, 12 runs (2 to 224 atoms): 4 to 96 s each on 16 vCPUs (AMD EPYC).", "r²SCAN single point in our DFT code, 25 runs (224 to 448 atoms): 202 to 1,000 s each on 32 vCPUs (AMD EPYC).", "HSE06 single point in our DFT code, 10 runs (224 atoms): 135 to 187 s each on 32 vCPUs (AMD EPYC).", "HSE06 single point in our DFT code, 2 runs (2 to 8 atoms): 7 to 15 s each on 16 vCPUs (AMD EPYC).", "r²SCAN relaxation in our DFT code, 4 runs (448 atoms): 225 to 423 s each on 32 vCPUs (AMD EPYC).", "r²SCAN band edges of a bulk crystal in our DFT code, 4 runs (2 to 8 atoms): 4 to 18 s each on 16 vCPUs (AMD EPYC).", "HSE06 band edges of a bulk crystal in our DFT code, 2 runs (2 to 8 atoms): 6 to 24 s each on 16 vCPUs (AMD EPYC)."]}